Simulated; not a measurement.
{"material": "amorphous SiO₂/largely crystalline HfO₂ with an oxide layer of 50% B and 50% In", "family": "dipole layers between amorphous silica and largely crystalline hafnia", "design": {"dopant": "B", "codopant": "In", "share": 50}, "added_cations_1e14_per_cm2": {"B": 3.63, "In": 3.63}, "method": "Learned potentials made this structure. NEP89 quenched the two films, and PET-MAD relaxed them, and then, with every mass set to 25 u, melted the middle of the stack at 5000 K, held it at 3200 K for 4.5 ps, cooled it to 1400 K in 9 ps and then to 100 K, and relaxed it. r²SCAN at 500 eV (PAW, Γ point, dipole correction) then relaxed it for up to 12 steps, towards 0.12 eV/Å. Atoms tagged 0 stayed where the potentials put them, and those tagged 2 moved as one body. The undoped stacks' and crystalline oxides' values were calculated beforehand in the DFT code, with the same PAW files. A threshold shift is the vacuum step of a blank, which is the same stack with a layer of HfO₂, less this stack's.", "check_against_measurements": "This method missed its check: for six elements, differences between mean shifts were 0.32 V off, where 0.25 was allowed and predicting no change gives 0.44. That supports a large change's direction, and not its size. The other quantities are unchecked. No measured shift was compared for B. No measured shift was compared for In.", "limits": "There is no silicon channel, gate metal or fixed charge, and the layer was put at the interface by hand. The potentials have no explicit long-range electrostatics. PET-MAD's energies favour large dipoles more than r²SCAN's do, so it probably exaggerates differences between layers. The slab's free faces can set its gap. The melt's height is fixed by an assumed volume for each oxide, which the added thickness mostly repeats.", "note": "This is one small glass. Its step scatters from glass to glass by 0.6 to 1.2 V, depending on the layer, so only the mean of many is a prediction. A state's shares are as the DFT code divides it among the atoms, and another division would give other shares.", "zero_of_the_shifts": "The blank only adds HfO₂ to HfO₂, which should shift nothing, yet its vacuum step lies 0.26 ± 0.05 V from that of the stack with no layer, for an unknown cause. So the zero of these shifts is unsure by about that much, and those from the blank were mostly more negative than the measured ones. This layer's mean shift is negative from the blank and positive from the stack with no layer, so the calculation doesn't show which way it moves a threshold.", "threshold_shift_of_all_cells_V": {"mean": -0.071, "standard_error": 0.074, "cells": 126, "mean_from_the_stack_with_no_layer": 0.189}, "r2SCAN": {"vacuum_step_hafnia_less_silica_eV": -1.062, "slab_gap_eV": 3.386, "highest_filled_state_shares": {"O": 0.95, "Si": 0.0, "Hf": 0.05, "B": 0.0, "In": 0.0}, "lowest_empty_state_shares": {"O": 0.48, "Si": 0.02, "Hf": 0.05, "B": 0.03, "In": 0.43}, "threshold_shift_V": -0.353, "largest_force_left_eV_per_angstrom": 0.09, "dopants": {"B": {"effective_coordination_number": 2.98, "oxygen_bond_angstrom": 1.378, "share_of_its_oxygens_on_Si": 0.25, "share_of_its_oxygens_on_Hf": 0.58}, "In": {"effective_coordination_number": 4.96, "oxygen_bond_angstrom": 2.144, "share_of_its_oxygens_on_Si": 0.21, "share_of_its_oxygens_on_Hf": 0.79}}, "Si_O_Si_bridges": 41, "oxygens_on_one_Si": 14, "O_O_bonds": 0}, "structure_from_the_learned_potentials": {"cell_angstrom": [10.5, 10.5, 29.0], "elements": "O O O O O Si Si O Si Si Si O Si Si O O O Si O Si Si O O Si Si Si O O O O O Si O O O O O O O O Si O O O Si O O O O O O O O Si O O O Si Si O Si Si Si O Si O Si O O O O O Hf O O O Hf O Hf O O O O O O O Hf O O O Hf Hf O O O O Hf O O O O O O Hf Hf O Hf O Hf O O Hf O O Hf Hf O O Hf O Hf O Hf O Hf O Hf O O Hf O Hf O O Hf O O O O O O O Hf Hf O O B O B B O O In O In O O O B O In O In O", "tags": "10101100000011110010110100110001001100111010000101011100101101001011011021122222121211221221222121211111111222211122211221121112221212122121121111111111111111111111", "positions_angstrom": [[10.434, 7.196, 10.987], [6.463, 9.793, 5.358], [8.188, 6.65, 12.556], [7.145, 3.904, 5.738], [4.332, 5.578, 15.098], [9.366, 0.698, 9.13], [5.062, 9.721, 6.196], [4.737, 3.018, 6.282], [2.286, 0.317, 6.275], [1.471, 7.931, 7.544], [6.609, 5.971, 8.631], [3.157, 4.156, 8.012], [2.804, 9.799, 16.164], [0.28, 5.586, 11.172], [1.356, 8.208, 9.143], [3.976, 8.847, 15.659], [5.326, 6.929, 8.256], [5.747, 4.28, 6.473], [1.506, 9.695, 15.159], [3.699, 2.698, 7.471], [0.468, 8.673, 10.418], [4.874, 3.554, 10.856], [3.79, 0.089, 5.639], [5.026, 3.855, 12.442], [8.681, 3.822, 6.306], [6.807, 9.943, 8.625], [9.896, 9.821, 9.85], [5.713, 10.193, 12.558], [4.597, 8.189, 6.086], [6.177, 4.528, 8.024], [0.676, 4.201, 8.65], [4.024, 2.348, 10.173], [8.748, 3.639, 7.926], [8.982, 10.395, 5.418], [0.517, 1.763, 13.322], [6.869, 5.919, 10.223], [1.889, 9.407, 6.987], [8.011, 6.479, 7.91], [9.784, 2.12, 9.83], [7.726, 0.711, 9.095], [2.11, 4.227, 9.325], [4.516, 2.015, 8.69], [3.143, 0.912, 16.324], [9.978, 0.842, 7.634], [9.97, 1.032, 6.019], [5.452, 10.163, 7.735], [8.366, 7.775, 5.595], [2.482, 2.862, 10.138], [2.732, 6.909, 7.292], [1.204, 9.412, 11.655], [0.962, 0.732, 5.411], [1.826, 4.569, 17.953], [4.17, 1.004, 11.015], [9.658, 1.029, 16.6], [9.45, 2.54, 5.659], [2.49, 1.681, 7.149], [3.726, 4.695, 12.945], [7.912, 9.303, 5.936], [6.449, 9.04, 11.659], [6.39, 9.241, 10.039], [9.066, 6.73, 6.65], [6.792, 6.22, 11.819], [4.341, 6.862, 6.946], [4.889, 5.607, 6.042], [4.573, 0.86, 12.573], [9.337, 5.275, 5.968], [9.764, 3.633, 9.206], [7.993, 9.008, 12.179], [0.046, 7.358, 6.98], [1.789, 5.368, 10.47], [9.586, 4.692, 10.444], [7.828, 9.237, 7.57], [9.533, 9.34, 22.102], [9.333, 5.794, 19.958], [3.834, 6.834, 17.569], [0.146, 0.59, 21.823], [6.865, 7.59, 23.194], [5.713, 2.34, 23.633], [4.274, 2.338, 22.113], [2.905, 9.331, 23.575], [9.228, 9.313, 19.934], [0.461, 5.84, 23.639], [2.337, 9.453, 17.751], [5.714, 5.843, 23.633], [6.218, 3.428, 18.63], [9.646, 5.166, 15.145], [6.866, 4.09, 23.199], [2.904, 5.835, 23.587], [4.106, 9.318, 19.925], [0.147, 4.088, 21.826], [9.531, 2.34, 22.105], [0.403, 8.855, 18.573], [2.868, 0.588, 21.628], [5.394, 4.088, 21.817], [2.905, 2.33, 23.592], [0.295, 2.112, 16.139], [9.532, 5.84, 22.102], [8.738, 4.581, 17.679], [0.462, 2.337, 23.642], [9.755, 8.217, 13.53], [9.09, 2.506, 19.997], [0.283, 5.054, 12.737], [9.339, 7.596, 18.033], [3.157, 3.854, 19.457], [7.936, 7.489, 19.462], [5.171, 2.331, 13.109], [1.332, 10.488, 13.327], [5.395, 7.586, 21.807], [4.276, 5.836, 22.112], [2.871, 7.576, 21.627], [8.152, 2.344, 23.571], [3.258, 7.516, 19.39], [4.046, 2.189, 20.042], [1.369, 7.122, 19.096], [1.614, 7.585, 23.212], [1.612, 4.085, 23.218], [8.121, 4.09, 21.614], [1.941, 2.1, 18.714], [2.196, 2.57, 16.772], [8.121, 0.594, 21.614], [6.862, 0.591, 23.196], [6.778, 5.943, 19.539], [7.854, 4.681, 15.881], [8.153, 9.341, 23.563], [2.66, 5.742, 16.303], [8.446, 1.738, 17.466], [8.6, 0.717, 19.334], [2.869, 4.078, 21.634], [0.463, 9.338, 23.64], [4.278, 9.336, 22.105], [4.111, 3.543, 17.516], [1.614, 0.586, 23.214], [6.915, 6.355, 15.87], [0.149, 7.591, 21.818], [7.841, 4.259, 19.506], [5.714, 9.34, 23.626], [8.153, 5.844, 23.566], [1.347, 9.735, 20.05], [8.124, 7.588, 21.611], [6.243, 10.227, 16.601], [3.9, 5.696, 19.987], [5.392, 0.59, 21.811], [10.46, 3.398, 14.304], [2.831, 0.393, 19.552], [6.295, 4.871, 12.6], [8.947, 0.295, 15.379], [8.671, 7.953, 12.764], [3.236, 0.464, 13.355], [3.524, 5.563, 13.987], [5.514, 3.379, 17.482], [0.97, 6.783, 16.366], [6.186, 3.241, 16.262], [0.312, 6.68, 14.296], [6.502, 8.436, 18.14], [10.473, 5.767, 18.047], [1.798, 3.961, 15.329], [6.79, 0.138, 18.929], [10.185, 0.132, 17.863], [6.502, 9.814, 17.871], [8.455, 2.994, 14.741], [7.168, 1.403, 15.724], [2.412, 6.36, 14.19], [5.449, 7.631, 16.347], [5.832, 7.55, 11.98]]}, "structure_after_r2SCAN": {"cell_angstrom": [10.5, 10.5, 29.0], "elements": "O O O O O Si Si O Si Si Si O Si Si O O O Si O Si Si O O Si Si Si O O O O O Si O O O O O O O O Si O O O Si O O O O O O O O Si O O O Si Si O Si Si Si O Si O Si O O O O O Hf O O O Hf O Hf O O O O O O O Hf O O O Hf Hf O O O O Hf O O O O O O Hf Hf O Hf O Hf O O Hf O O Hf Hf O O Hf O Hf O Hf O Hf O Hf O O Hf O Hf O O Hf O O O O O O O Hf Hf O O B O B B O O In O In O O O B O In O In O", "tags": "10101100000011110010110100110001001100111010000101011100101101001011011021122222121211221221222121211111111222211122211221121112221212122121121111111111111111111111", "positions_angstrom": [[10.387, 7.274, 10.902], [6.463, 9.793, 5.358], [8.242, 6.706, 12.514], [7.145, 3.904, 5.738], [4.466, 5.705, 14.785], [9.346, 0.734, 9.122], [5.062, 9.721, 6.196], [4.737, 3.018, 6.282], [2.286, 0.317, 6.275], [1.471, 7.931, 7.544], [6.609, 5.971, 8.631], [3.157, 4.156, 8.012], [2.902, 9.819, 15.895], [0.278, 5.682, 11.047], [1.374, 8.24, 9.124], [4.068, 8.914, 15.299], [5.326, 6.929, 8.256], [5.747, 4.28, 6.473], [1.517, 9.738, 15.014], [3.699, 2.698, 7.471], [0.469, 8.732, 10.365], [5.069, 3.501, 10.794], [3.79, 0.089, 5.639], [5.143, 3.845, 12.372], [8.681, 3.822, 6.306], [6.807, 9.943, 8.625], [9.879, 9.861, 9.833], [5.66, 10.187, 12.539], [4.597, 8.189, 6.086], [6.177, 4.528, 8.024], [0.676, 4.201, 8.65], [4.072, 2.387, 10.172], [8.748, 3.639, 7.926], [8.982, 10.395, 5.418], [0.594, 1.885, 13.022], [6.88, 5.938, 10.218], [1.889, 9.407, 6.987], [8.011, 6.479, 7.91], [9.764, 2.149, 9.834], [7.709, 0.73, 9.08], [2.121, 4.279, 9.308], [4.516, 2.015, 8.69], [3.238, 0.917, 16.159], [9.978, 0.842, 7.634], [9.97, 1.032, 6.019], [5.452, 10.163, 7.735], [8.366, 7.775, 5.595], [2.561, 2.991, 10.202], [2.732, 6.909, 7.292], [1.254, 9.456, 11.569], [0.962, 0.732, 5.411], [1.916, 4.614, 17.616], [4.149, 1.032, 11.0], [9.79, 1.058, 16.204], [9.45, 2.54, 5.659], [2.49, 1.681, 7.149], [3.818, 4.723, 12.706], [7.912, 9.303, 5.936], [6.424, 9.045, 11.655], [6.392, 9.236, 10.034], [9.066, 6.73, 6.65], [6.842, 6.237, 11.812], [4.341, 6.862, 6.946], [4.889, 5.607, 6.042], [4.537, 0.869, 12.554], [9.337, 5.275, 5.968], [9.757, 3.653, 9.198], [7.966, 9.064, 12.177], [0.046, 7.358, 6.98], [1.786, 5.498, 10.353], [9.569, 4.766, 10.379], [7.828, 9.237, 7.57], [9.607, 9.383, 21.718], [9.393, 5.838, 19.58], [3.974, 6.886, 17.246], [0.22, 0.633, 21.439], [6.939, 7.633, 22.809], [5.787, 2.383, 23.249], [4.348, 2.381, 21.729], [2.979, 9.374, 23.191], [9.306, 9.342, 19.535], [0.535, 5.883, 23.254], [2.485, 9.384, 17.462], [5.788, 5.886, 23.249], [6.257, 3.484, 18.269], [9.826, 5.24, 15.024], [6.94, 4.134, 22.814], [2.978, 5.878, 23.202], [4.196, 9.379, 19.566], [0.221, 4.131, 21.442], [9.605, 2.383, 21.721], [0.487, 8.851, 18.186], [2.942, 0.631, 21.244], [5.468, 4.131, 21.433], [2.979, 2.374, 23.208], [0.415, 2.18, 15.815], [9.606, 5.883, 21.717], [8.779, 4.597, 17.354], [0.536, 2.38, 23.258], [9.816, 8.315, 13.41], [9.147, 2.542, 19.604], [0.338, 5.145, 12.591], [9.414, 7.603, 17.636], [3.259, 3.915, 19.108], [8.012, 7.55, 19.068], [5.211, 2.328, 13.085], [1.249, 10.561, 13.209], [5.469, 7.629, 21.423], [4.35, 5.879, 21.728], [2.945, 7.619, 21.243], [8.226, 2.387, 23.186], [3.312, 7.59, 19.038], [4.137, 2.234, 19.66], [1.428, 7.135, 18.785], [1.688, 7.628, 22.828], [1.686, 4.128, 22.834], [8.195, 4.133, 21.23], [2.007, 2.18, 18.401], [2.3, 2.626, 16.466], [8.195, 0.637, 21.229], [6.936, 0.634, 22.812], [6.846, 6.015, 19.148], [7.947, 4.762, 15.538], [8.227, 9.384, 23.179], [2.796, 5.8, 16.008], [8.553, 1.751, 17.033], [8.7, 0.76, 18.922], [2.943, 4.121, 21.25], [0.537, 9.381, 23.256], [4.352, 9.379, 21.72], [4.187, 3.62, 17.114], [1.688, 0.629, 22.83], [7.042, 6.448, 15.488], [0.223, 7.634, 21.434], [7.874, 4.314, 19.156], [5.788, 9.383, 23.242], [8.227, 5.887, 23.181], [1.416, 9.77, 19.665], [8.198, 7.631, 21.227], [6.419, 10.307, 16.139], [3.974, 5.756, 19.619], [5.466, 0.633, 21.427], [10.59, 3.514, 14.02], [2.902, 0.436, 19.174], [6.414, 4.853, 12.587], [9.155, 0.407, 14.896], [8.697, 8.023, 12.71], [3.173, 0.528, 13.306], [3.626, 5.656, 13.696], [5.592, 3.448, 17.098], [1.149, 6.912, 16.126], [6.292, 3.325, 15.897], [0.426, 6.796, 14.138], [6.616, 8.524, 17.705], [10.544, 5.774, 17.68], [1.95, 4.024, 15.017], [6.889, 0.219, 18.492], [10.289, 0.14, 17.456], [6.63, 9.901, 17.422], [8.557, 3.126, 14.354], [7.311, 1.495, 15.258], [2.515, 6.444, 13.895], [5.542, 7.682, 15.975], [5.853, 7.54, 11.997]]}, "run_times": ["melt and quench of 2 cells with the learned potential PET-MAD, 64 runs (164 atoms): 2,041 to 6,182 s each on 4 vCPUs (AMD EPYC, Intel Xeon).", "r²SCAN relaxation, 128 runs (164 atoms): 115 to 1,090 s each on 16 vCPUs (AMD EPYC, Intel Xeon).", "HSE06 single point, 4 runs (164 atoms): 442 to 849 s each on 16 vCPUs (AMD EPYC, Intel Xeon)."]}